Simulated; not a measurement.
{"formula": "KHgCl3", "space_group": "C2/m", "property": "band gap", "method": {"name": "HSE06, without phonons or spin–orbit coupling, but for the values that name the coupling", "program": "dft", "known_error": "In our tests on 150 semiconductors to which it gave 1 to 4 eV, HSE06 missed the measured gap by 0.3 eV on average, and was up to about 1 eV too narrow in ionic ones."}, "notes": ["The change that spin–orbit coupling makes to the gap is from HSE06 made self-consistent with it."], "caution": "The crystal's structure or ground state is in some doubt; see the notes after the results.", "values": {"band_gap_eV": 3.96, "gap_type": "direct", "valence_top_at": "Γ", "conduction_bottom_at": "Γ", "least_direct_gap_eV": 3.96, "band_gap_with_spin_orbit_eV": 3.94, "least_direct_gap_with_spin_orbit_eV": 3.94}, "structure": {"cell": {"a": 13.366, "b": 9.768, "c": 4.328, "beta": 92.7}, "sites": [["K", "4i", 0.2293, 0, 0.2248], ["Hg", "4g", 0, 0.2961, 0], ["Cl", "4i", 0.394, 0, 0.7447], ["Cl", "8j", 0.1352, 0.1996, 0.7135]], "relaxed_in": "r²SCAN+rVV10", "starting_structure": "a calculated one from the Alexandria database"}, "ground_state": {"method": "r²SCAN+rVV10", "program": "dft", "energy_above_hull_meV_per_atom": 37, "band_gap_eV": 3.06, "band_gap_with_spin_orbit_eV": 3.04, "magnetic_order": "none"}, "notes_on_the_results": {"notes": ["The remaining notes are on the crystal's structure and ground state.", "The crystal lies 37 meV per atom above another structure of this formula, one built by analogy with a form of KCdCl₃, in space group Pnma."]}, "run_times": {"this_property": ["HSE06 single point with band energies (10 atoms, 24 k-points, bands at 3 k-points): 18 s on 16 vCPUs (Intel Xeon).", "HSE06 single point (10 atoms, 12 k-points): 6 s on 16 vCPUs (AMD EPYC).", "HSE06+SOC single point (10 atoms, 12 k-points): 24 s on 16 vCPUs (AMD EPYC).", "Together these used 13 vCPU-minutes."]}}